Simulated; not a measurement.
{"property": "adsorption energy", "adsorbate": "aniline", "adsorbate_name": "aniline", "adsorbate_formula": "C6H7N", "surface": "a free monolayer of WS₂", "series": ["Adsorption of aniline on layered materials, changing the material"], "definition": "The energy of the slab with one adsorbate, less those of the relaxed clean slab and the free adsorbate, so that a negative one means binding. It has no zero-point, thermal or spin–orbit term.", "method": "Plane-wave PAW DFT, with a dipole correction and Gaussian smearing of 0.01 eV, extrapolated to none. r²SCAN+rVV10 relaxed the slabs at a cutoff of 570 eV with a shifted 2×2 mesh. rev-vdW-DF2, RPBE-D3, HSE06-D3 and ωB97M-V are self-consistent single points on those structures, at 510 eV (570 for ωB97M-V). D3 is the dftd3 library's, with zero damping for RPBE and Becke–Johnson damping for HSE06. The free adsorbate is in a box, at Γ, relaxed from a conformer that the learned potential OrbMol chose. The DFT code's cutoffs are the middle of a smooth edge, and its single points have its search for lower electronic states. The slab's runs have no spin, and that with the adsorbate was tested for a magnetic state.", "slab": "The sheet has the bulk crystal's lattice, and one atom is held so that it can't drift. Its cell has 32 S and 16 W, and one adsorbate on one side, which is 0.72 per nm².", "search": "The learned potential PET-MAD with D3 and another learned potential proposed poses from 240 starts and 50 further moves. DFT took a few steps in 10 trials, and went on to relax 4. The search was for the whole molecule, and didn't look for its reactions, whose products may lie much lower. Starts were put in contact, so a barrier may lie between the gas and a structure here.", "known_errors": "Against 9 measured energies of hydrocarbons, N₂ and CO on graphite or graphene, r²SCAN+rVV10 passed our check. It missed them by 0.01 eV on average (3% of their mean), and changes between like cases by 0.02 eV (7%). The other methods' errors in the energies were 6% in rev-vdW-DF2 and 6% in RPBE-D3. No other layered crystal was checked, so this case counts as unchecked. In 76 adsorptions of molecules on silicon and, less often, its oxide and nitride, mostly weak ones, the mean differences from our values corrected to CCSD(T) were 8% (0.05 eV) for r²SCAN+rVV10, 10% for rev-vdW-DF2, 12% for ωB97M-V, 15% for RPBE-D3 and 17% for HSE06-D3. In 70 random cases, two searches that were at least as thorough as this one differed by over 0.05 eV in five (by up to 1.2 eV, or about 50%), and in a sixth only one of them found a minimum with the molecule whole. So a lower structure is missed in a few per cent or more. In 25 cases, 1.3 to 2 times the area moved the energy by 0.02 eV on average (1%), and 0.19 at most. In 27 cases on nine crystalline faces, a slab half as thick again moved it by 0.01 eV on average (1%) and 0.08 at most, but on rutile TiO₂(110) the thickness moved it by up to 0.3 eV (12%).", "adsorption_energy_eV": {"r²SCAN+rVV10": -0.63, "rev-vdW-DF2": -0.59, "RPBE-D3": -0.69, "HSE06-D3": -0.88, "ωB97M-V": -0.74}, "agreement": "The 5 functionals agree on the sign. They span 0.29 eV, or 46% of r²SCAN+rVV10's value.", "log10_of_the_desorption_rate_per_s": {"about": "Only an estimate, which takes the binding energy for the barrier. Its prefactor of 1e16 per second is assumed, and could be off by two or three powers of ten. Each 0.1 eV of error in the energy is about another, and r²SCAN+rVV10 mostly binds too strongly, so the true rate is probably higher, and may lie outside the range. A reaction may come first.", "150 °C": {"r²SCAN+rVV10": 8, "range_over_the_functionals": [6, 9]}, "300 °C": {"r²SCAN+rVV10": 10, "range_over_the_functionals": [8, 11]}}, "in_r²SCAN+rVV10": {"geometry": {"about": "A bond here is a distance within 0.4 Å of the sum of two covalent radii, or 0.3 Å with H.", "binding": "No atom of it is within bonding distance of the surface, and it has no ordinary hydrogen bond.", "pair_that_comes_nearest_to_a_bond_ang": {"adsorbate C to surface S": 3.38}, "height_of_its_lowest_C_over_the_outermost_S_ang": 3.1, "largest_move_in_the_slab_but_for_H_ang": {"S": 0.01}, "shortest_distance_to_its_periodic_images_ang": 7.33}, "parts_of_the_energy_eV": {"straining_the_slab": 0.0, "straining_the_adsorbate": 0.0, "joining_the_two_in_those_shapes": -0.63}, "rVV10's_term_within_the_whole_eV": -0.41, "bader_charges_e": {"net_on_the_adsorbate's_atoms": 0.05}, "dipole_of_the_free_adsorbate_debye": 1.7, "shift_of_the_vacuum_level_on_adsorption_eV": 0.04, "structure": {"about": "In Å, from the slab's nearest atom, with z along the outward normal.", "cell_ang": [[12.682, 0.0, 0.0], [-6.341, 10.983, 0.0], [0.0, 0.0, 24.0]], "adsorbate": ["N 0.66 1.42 3.19", "C 1.86 0.73 3.12", "C 3.08 1.42 3.12", "C 4.28 0.72 3.11", "C 4.29 -0.67 3.11", "C 3.08 -1.36 3.11", "C 1.88 -0.67 3.11", "H -0.15 0.92 2.87", "H 0.68 2.38 2.87", "H 3.08 2.50 3.12", "H 5.21 1.27 3.11", "H 5.23 -1.21 3.11", "H 3.07 -2.44 3.10", "H 0.94 -1.21 3.11"], "nearest_atoms_of_the_slab": ["S 0.00 0.00 0.00", "S 1.59 2.75 0.00", "S 3.17 0.00 -0.01", "S 1.58 -2.74 0.00", "S 4.75 2.75 0.00", "S 4.75 -2.74 0.00", "S 6.33 0.01 0.01", "S -1.59 2.75 0.01", "S -3.17 0.00 0.01", "S -1.59 -2.74 0.01"]}}, "orbital_levels_from_the_vacuum_eV": {"about": "A thin slab's edges differ from a thick crystal's, and may be those of either face. An empty level within 1.2 eV of the vacuum is left out.", "r²SCAN+rVV10": {"clean_slab_over_the_whole_zone": {"highest_filled": -5.95, "lowest_empty": -3.98}, "free_adsorbate": {"highest_filled": -5.13}, "clean_slab_on_the_mesh": {"highest_filled": -6.01, "lowest_empty": -3.9}, "with_the_adsorbate_on_the_mesh": {"highest_filled": -5.47, "lowest_empty": -3.94, "shares_of_those_on_the_adsorbate": [0.95, 0.0]}}, "HSE06": {"clean_slab_over_the_whole_zone": {"highest_filled": -6.12, "lowest_empty": -3.79}, "free_adsorbate": {"highest_filled": -5.62}, "clean_slab_on_the_mesh": {"highest_filled": -6.19, "lowest_empty": -3.69}, "with_the_adsorbate_on_the_mesh": {"highest_filled": -5.89, "lowest_empty": -3.77, "shares_of_those_on_the_adsorbate": [0.94, 0.0]}}}, "runs_below": "They are those on the slab with its adsorbate, and any that ran out of memory. The references' had like inputs, and are left out with their warnings. The first steps were stopped after six on purpose, which the DFT code can call a failure.", "run_times": ["relaxations with a learned potential, and not DFT (62 atoms): 16 s on one shared H100.", "search for poses with the learned potential PET-MAD-S 1.6.0 and D3 (62 atoms): 673 s on 16 vCPUs (AMD EPYC).", "r²SCAN+rVV10 first steps from several poses in the DFT code, 3 runs (62 atoms): 276 to 697 s each on 8 vCPUs (AMD EPYC).", "r²SCAN+rVV10 relaxation, 4 runs (62 atoms): 62 to 242 s each on 8 vCPUs (AMD EPYC, Intel Xeon).", "r²SCAN+rVV10 single point, 2 runs (62 atoms): 730 to 817 s each on 8 vCPUs (AMD EPYC).", "rev-vdW-DF2 and RPBE single points (62 atoms): 74 s on 8 vCPUs (AMD EPYC).", "HSE06 single point (62 atoms): 25 s on one H200.", "ωB97M-V single point (62 atoms): 42 s on one H100."]}